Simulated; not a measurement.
{"series": "Crystals in Pnma with 4 Pd, 4 Zr and 4 X in the primitive cell: Hall coefficients", "what_changes": "the element X, and at times its site or the structure's type", "about": "These values are gathered from the members' own records, and the series may have further members that aren't given here. A pair of members is compared in the methods that have both. The methods disagree on it if two put it in opposite orders, each by more than any stated margin, and it's otherwise too close to tell if one is within that margin. Signs are counted likewise. A percentage is null where the mean size is within the margin. Agreement between methods doesn't show that they're right.", "quantities": [{"quantity": "the mean weak-field Hall coefficient at 295 K, for equal mean free paths, in 1e-10 m³/C", "methods_and_checks": ["Plane-wave PAW DFT, on perfect crystals at zero pressure, some of which may really be disordered, or stable only at another pressure or temperature. The main method is r²SCAN. Every method takes the main one's 0 K lattice. The transport is semiclassical, and the scattering isn't calculated: all states are assumed to have equal paths. The mean is a third of the Hall tensor's trace, and is negative for electrons. Our Hall coefficients missed their lab check, which was fixed beforehand for equal paths. In 15 nonmagnetic compounds at room temperature, two of them silicides and none an aluminide, the main method's differed from the measured ones by a median 59%, with one sign wrong, and 5 of 14 elements' signs were wrong too. For equal times the compounds' differed by 57%, with no sign wrong. With the phonons' own scattering they differed by 39%, with no sign wrong, in the 14 that gave a value. Most of the measurements are of films or were read off figures, and three doubtful ones were left out. Other studies of three of our worst misses, which we looked for only afterwards, differ from those used by up to tenfold and lie nearer to ours, so these figures may overstate our errors up to twofold."], "members": [{"member": "ZrPdSi (Pnma)", "note": "In LAK, HSE06 and r²SCAN with spin–orbit coupling its Fermi surface is small, so a slight shift of its bands or slight doping could change these values greatly. In r²SCAN its bands' parts of the mean Hall coefficient for equal paths nearly cancel, so unequal scattering could change even its sign.", "r²SCAN": -18.8, "PBEsol": -18.0, "LAK": -13.4, "HSE06": 3.47, "r²SCAN with spin–orbit coupling": -15.9}, {"member": "ZrPdGe (Pnma)", "note": "In r²SCAN, PBEsol, LAK, HSE06 and r²SCAN with spin–orbit coupling its Fermi surface is small, so a slight shift of its bands or slight doping could change these values greatly. In r²SCAN its bands' parts of the mean Hall coefficient for equal paths nearly cancel, so unequal scattering could change even its sign.", "r²SCAN": -30.8, "PBEsol": -21.0, "LAK": -29.2, "HSE06": -9.84, "r²SCAN with spin–orbit coupling": -33.5}, {"member": "ZrPdSb (Pnma)", "note": "In HSE06 the program warned of a possible lower state, with a gap or unpaired spins, though true metals can get that warning too. None was searched for.", "r²SCAN": 7.76, "PBEsol": 6.28, "LAK": 8.04, "HSE06": 9.38, "r²SCAN with spin–orbit coupling": 7.59}], "agreement": {"margin": 0.05, "all methods": {"on_each_member's_sign": {"agree": 2, "disagree": 1}, "on_each_pair's_order": {"agree": 3, "disagree": 0}}, "PBEsol against r²SCAN": {"on_each_member's_sign": {"agree": 3, "disagree": 0}, "on_each_pair's_order": {"agree": 3, "disagree": 0}, "mean_difference": 3.04, "mean_absolute_difference_as_percent_of_the_mean_size": 21.1, "mean_absolute_difference_in_changes_between_members_as_percent_of_their_mean_size": 29.3}, "LAK against r²SCAN": {"on_each_member's_sign": {"agree": 3, "disagree": 0}, "on_each_pair's_order": {"agree": 3, "disagree": 0}, "mean_difference": 2.43, "mean_absolute_difference_as_percent_of_the_mean_size": 12.7, "mean_absolute_difference_in_changes_between_members_as_percent_of_their_mean_size": 13.3}, "HSE06 against r²SCAN": {"on_each_member's_sign": {"agree": 2, "disagree": 1}, "on_each_pair's_order": {"agree": 3, "disagree": 0}, "mean_difference": 15.0, "mean_absolute_difference_as_percent_of_the_mean_size": 78.2, "mean_absolute_difference_in_changes_between_members_as_percent_of_their_mean_size": 53.6}, "r²SCAN with spin–orbit coupling against r²SCAN": {"on_each_member's_sign": {"agree": 3, "disagree": 0}, "on_each_pair's_order": {"agree": 3, "disagree": 0}, "mean_difference": 0.01, "mean_absolute_difference_as_percent_of_the_mean_size": 10.1, "mean_absolute_difference_in_changes_between_members_as_percent_of_their_mean_size": 14.5}}}, {"quantity": "the mean weak-field Hall coefficient at 295 K, for equal relaxation times, in 1e-10 m³/C", "methods_and_checks": ["Plane-wave PAW DFT, on perfect crystals at zero pressure, some of which may really be disordered, or stable only at another pressure or temperature. The main method is r²SCAN. Every method takes the main one's 0 K lattice. The transport is semiclassical, and the scattering isn't calculated: all states are assumed to have equal times. The mean is a third of the Hall tensor's trace, and is negative for electrons. Our Hall coefficients missed their lab check, which was fixed beforehand for equal paths. In 15 nonmagnetic compounds at room temperature, two of them silicides and none an aluminide, the main method's differed from the measured ones by a median 59%, with one sign wrong, and 5 of 14 elements' signs were wrong too. For equal times the compounds' differed by 57%, with no sign wrong. With the phonons' own scattering they differed by 39%, with no sign wrong, in the 14 that gave a value. Most of the measurements are of films or were read off figures, and three doubtful ones were left out. Other studies of three of our worst misses, which we looked for only afterwards, differ from those used by up to tenfold and lie nearer to ours, so these figures may overstate our errors up to twofold."], "members": [{"member": "ZrPdSi (Pnma)", "note": "In LAK, HSE06 and r²SCAN with spin–orbit coupling its Fermi surface is small, so a slight shift of its bands or slight doping could change these values greatly. In r²SCAN its bands' parts of the mean Hall coefficient for equal paths nearly cancel, so unequal scattering could change even its sign.", "r²SCAN": -42.3, "PBEsol": -39.0, "LAK": -38.5, "HSE06": -22.6, "r²SCAN with spin–orbit coupling": -35.2}, {"member": "ZrPdGe (Pnma)", "note": "In r²SCAN, PBEsol, LAK, HSE06 and r²SCAN with spin–orbit coupling its Fermi surface is small, so a slight shift of its bands or slight doping could change these values greatly. In r²SCAN its bands' parts of the mean Hall coefficient for equal paths nearly cancel, so unequal scattering could change even its sign.", "r²SCAN": -28.3, "PBEsol": -28.5, "LAK": -27.5, "HSE06": -5.76, "r²SCAN with spin–orbit coupling": -17.1}, {"member": "ZrPdSb (Pnma)", "note": "In HSE06 the program warned of a possible lower state, with a gap or unpaired spins, though true metals can get that warning too. None was searched for.", "r²SCAN": 7.46, "PBEsol": 6.04, "LAK": 7.72, "HSE06": 9.8, "r²SCAN with spin–orbit coupling": 6.82}], "agreement": {"margin": 0.05, "all methods": {"on_each_member's_sign": {"agree": 3, "disagree": 0}, "on_each_pair's_order": {"agree": 3, "disagree": 0}}, "PBEsol against r²SCAN": {"on_each_member's_sign": {"agree": 3, "disagree": 0}, "on_each_pair's_order": {"agree": 3, "disagree": 0}, "mean_difference": 0.56, "mean_absolute_difference_as_percent_of_the_mean_size": 6.3, "mean_absolute_difference_in_changes_between_members_as_percent_of_their_mean_size": 9.5}, "LAK against r²SCAN": {"on_each_member's_sign": {"agree": 3, "disagree": 0}, "on_each_pair's_order": {"agree": 3, "disagree": 0}, "mean_difference": 1.62, "mean_absolute_difference_as_percent_of_the_mean_size": 6.2, "mean_absolute_difference_in_changes_between_members_as_percent_of_their_mean_size": 7.1}, "HSE06 against r²SCAN": {"on_each_member's_sign": {"agree": 3, "disagree": 0}, "on_each_pair's_order": {"agree": 3, "disagree": 0}, "mean_difference": 14.9, "mean_absolute_difference_as_percent_of_the_mean_size": 57.1, "mean_absolute_difference_in_changes_between_members_as_percent_of_their_mean_size": 40.6}, "r²SCAN with spin–orbit coupling against r²SCAN": {"on_each_member's_sign": {"agree": 3, "disagree": 0}, "on_each_pair's_order": {"agree": 3, "disagree": 0}, "mean_difference": 5.89, "mean_absolute_difference_as_percent_of_the_mean_size": 24.3, "mean_absolute_difference_in_changes_between_members_as_percent_of_their_mean_size": 23.8}}}, {"quantity": "the transverse magnetoresistance at 295 K, in 10 T and for a path of 10 nm, in %", "methods_and_checks": ["Plane-wave PAW DFT, on perfect crystals at zero pressure, some of which may really be disordered, or stable only at another pressure or temperature. The main method is r²SCAN. Every method takes the main one's 0 K lattice. The transport is semiclassical, and the scattering isn't calculated: all states are assumed to have equal paths. It's a mean over three axes at right angles, and has no lab check."], "members": [{"member": "ZrPdSi (Pnma)", "note": "In LAK, HSE06 and r²SCAN with spin–orbit coupling its Fermi surface is small, so a slight shift of its bands or slight doping could change these values greatly.", "r²SCAN": 4.3, "PBEsol": 4.3, "LAK": 4.6, "HSE06": 5.4, "r²SCAN with spin–orbit coupling": 6.4}, {"member": "ZrPdGe (Pnma)", "note": "In r²SCAN, PBEsol, LAK, HSE06 and r²SCAN with spin–orbit coupling its Fermi surface is small, so a slight shift of its bands or slight doping could change these values greatly.", "r²SCAN": 5.2, "PBEsol": 4.7, "LAK": 5.5, "HSE06": 6.5, "r²SCAN with spin–orbit coupling": 5.9}, {"member": "ZrPdSb (Pnma)", "note": "In HSE06 the program warned of a possible lower state, with a gap or unpaired spins, though true metals can get that warning too. None was searched for.", "r²SCAN": 3.4, "PBEsol": 3.4, "LAK": 3.2, "HSE06": 3.1, "r²SCAN with spin–orbit coupling": 4.4}], "agreement": {"margin": 0.01, "all methods": {"on_each_member's_sign": {"agree": 3, "disagree": 0}, "on_each_pair's_order": {"agree": 2, "disagree": 1}}, "PBEsol against r²SCAN": {"on_each_member's_sign": {"agree": 3, "disagree": 0}, "on_each_pair's_order": {"agree": 3, "disagree": 0}, "mean_difference": -0.167, "mean_absolute_difference_as_percent_of_the_mean_size": 3.9, "mean_absolute_difference_in_changes_between_members_as_percent_of_their_mean_size": 27.8}, "LAK against r²SCAN": {"on_each_member's_sign": {"agree": 3, "disagree": 0}, "on_each_pair's_order": {"agree": 3, "disagree": 0}, "mean_difference": 0.133, "mean_absolute_difference_as_percent_of_the_mean_size": 6.2, "mean_absolute_difference_in_changes_between_members_as_percent_of_their_mean_size": 27.8}, "HSE06 against r²SCAN": {"on_each_member's_sign": {"agree": 3, "disagree": 0}, "on_each_pair's_order": {"agree": 3, "disagree": 0}, "mean_difference": 0.7, "mean_absolute_difference_as_percent_of_the_mean_size": 20.9, "mean_absolute_difference_in_changes_between_members_as_percent_of_their_mean_size": 88.9}, "r²SCAN with spin–orbit coupling against r²SCAN": {"on_each_member's_sign": {"agree": 3, "disagree": 0}, "on_each_pair's_order": {"agree": 2, "disagree": 1}, "mean_difference": 1.27, "mean_absolute_difference_as_percent_of_the_mean_size": 29.5, "mean_absolute_difference_in_changes_between_members_as_percent_of_their_mean_size": 77.8}}}]}